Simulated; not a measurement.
{"formula": "SrAu2In4", "space_group": "Cmmm", "property": "plasma frequency and Fermi velocity", "method": {"name": "r²SCAN", "program": "The DFT code and BoltzTraP2 26.3.1", "known_error": "In our tests on 28 metals, its plasma frequencies missed the measured ones by 13% in the median and were mostly too high, most of all in the magnets Fe and FeSn, at 1.7 and 2.6 times the measured."}, "notes": ["BoltzTraP2 interpolated the bands from 1368 irreducible k-points. The sums over the Fermi surface are at 300 K, without spin–orbit coupling. The plasma frequency is Drude's, unscreened. All electrons are taken to have one mean free path λ, which isn't calculated. Correlations that make electrons heavier are left out."], "structure": {"cell": {"a": 4.486, "b": 17.555, "c": 4.449}, "sites": [["Sr", "2a", 0, 0, 0], ["Au", "4j", 0, 0.4229, 0.5], ["In", "4i", 0, 0.3174, 0], ["In", "4j", 0, 0.1769, 0.5]], "relaxed_in": "r²SCAN", "starting_structure": "a calculated one from the Alexandria database"}, "values": {"plasma_frequency_eV": 5.83, "rms_fermi_velocity_1e5_m_per_s": 10.0, "resistivity_times_mean_free_path_1e-16_ohm_m2": 15.4, "lowest_plasma_frequency_eV": 4.3, "highest_plasma_frequency_eV": 6.7, "resistivity_times_mean_free_path_along_best_axis_1e-16_ohm_m2": 12.4, "resistivity_times_mean_free_path_along_worst_axis_1e-16_ohm_m2": 25.6}, "ground_state": {"method": "r²SCAN", "program": "dft", "energy_above_hull_meV_per_atom": 79, "magnetic_order": "none"}, "notes_on_the_results": {"notes": ["The plasma frequency is 6.70 eV along a, 6.21 along c and 4.30 along b, with a root mean square of 5.83. On their own k-mesh, these sums have 0.32 states per eV and atom at the Fermi level.", "The resistivity times λ is 12.4 × 10⁻¹⁶ Ω m² along a, 13.2 along c and 25.6 along b, with a harmonic mean of 15.4.", "The remaining notes are on the crystal's structure and ground state.", "Another structure of this formula, one from Alexandria in space group Pnma, lies 70 meV per atom below the crystal."]}, "run_times": {"this_property": ["r²SCAN single point with band energies (7 atoms, 280 k-points, bands at 88 k-points): 14 s on 4 vCPUs (AMD EPYC).", "r²SCAN single point with band energies, 6 runs (7 atoms, 280 k-points): from 8 s (bands at 216 k-points) to 16 s (bands at 528 k-points) on 16 vCPUs (AMD EPYC), summing to 71 s.", "BoltzTraP2, band interpolation and Boltzmann transport, 4 runs (7 atoms, 5 bands): from 9 s (216 irreducible k-points) to 17 s (1,368 irreducible k-points) on 4 vCPUs (AMD EPYC), summing to 49 s.", "Together these used 23 vCPU-minutes."]}}